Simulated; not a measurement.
{"material": "amorphous SiO₂/largely crystalline HfO₂ with an oxide layer of Sr", "family": "dipole layers between amorphous silica and largely crystalline hafnia", "design": {"dopant": "Sr", "codopant": null, "share": 50}, "added_cations_1e14_per_cm2": {"Sr": 7.26}, "method": "Learned potentials made this structure. NEP89 quenched the two films, and PET-MAD relaxed them, and then, with every mass set to 25 u, melted the middle of the stack at 5000 K, held it at 3200 K for 4.5 ps, cooled it to 1400 K in 9 ps and then to 100 K, and relaxed it. r²SCAN at 500 eV (PAW, Γ point, dipole correction) then relaxed it for up to 12 steps, towards 0.12 eV/Å. Atoms tagged 0 stayed where the potentials put them, and those tagged 2 moved as one body. The undoped stacks' and crystalline oxides' values were calculated beforehand in the DFT code, with the same PAW files. A threshold shift is the vacuum step of a blank, which is the same stack with a layer of HfO₂, less this stack's.", "check_against_measurements": "This method missed its check: for six elements, differences between mean shifts were 0.32 V off, where 0.25 was allowed and predicting no change gives 0.44. That supports a large change's direction, and not its size. The other quantities are unchecked. Measured with Sr alone, in other stacks: the most negative of five caps of unknown dose (Kirsch et al., Applied Physics Letters, 2008), whose shifts were 0.25 to 0.6 V in size (Sivasubramani et al., VLSI Symposium 2007).", "limits": "There is no silicon channel, gate metal or fixed charge, and the layer was put at the interface by hand. The potentials have no explicit long-range electrostatics. PET-MAD's energies favour large dipoles more than r²SCAN's do, so it probably exaggerates differences between layers. The slab's free faces can set its gap. The melt's height is fixed by an assumed volume for each oxide, which the added thickness mostly repeats.", "note": "This is one small glass. Its step scatters from glass to glass by 0.6 to 1.2 V, depending on the layer, so only the mean of many is a prediction. A state's shares are as the DFT code divides it among the atoms, and another division would give other shares.", "zero_of_the_shifts": "The blank only adds HfO₂ to HfO₂, which should shift nothing, yet its vacuum step lies 0.26 ± 0.05 V from that of the stack with no layer, for an unknown cause. So the zero of these shifts is unsure by about that much, and those from the blank were mostly more negative than the measured ones.", "threshold_shift_of_all_cells_V": {"mean": -1.185, "standard_error": 0.085, "cells": 127, "mean_from_the_stack_with_no_layer": -0.909}, "r2SCAN": {"vacuum_step_hafnia_less_silica_eV": -0.69, "slab_gap_eV": 3.451, "highest_filled_state_shares": {"Si": 0.0, "O": 0.95, "Hf": 0.0, "Sr": 0.05}, "lowest_empty_state_shares": {"Si": 0.13, "O": 0.62, "Hf": 0.04, "Sr": 0.21}, "threshold_shift_V": -1.331, "largest_force_left_eV_per_angstrom": 0.074, "dopants": {"Sr": {"effective_coordination_number": 5.27, "oxygen_bond_angstrom": 2.504, "share_of_its_oxygens_on_Si": 0.38, "share_of_its_oxygens_on_Hf": 0.54}}, "Si_O_Si_bridges": 44, "oxygens_on_one_Si": 6, "O_O_bonds": 1}, "structure_from_the_learned_potentials": {"cell_angstrom": [10.5, 10.5, 29.0], "elements": "Si O O Si O O Si O O O O O O O O O O O Si Si O Si O O O O Si Si O O Si O O Si Si O Si O Si Si O O O O Si Si O O O O O O O Si Si O O O Si Si Si O O Si O O O Si O O O Si O Hf Hf O Hf O O O Hf O O Hf O O O O O O Hf Hf Hf O O O O Hf O Hf Hf O O Hf Hf O O Hf O Hf Hf O Hf O Hf O Hf O O O O O Hf O O Hf O O O Hf O O O O O O O O O O O Hf O Hf Sr Sr O O O Sr Sr Sr Sr Sr O O O Sr O O", "tags": "1101100101110010011011110110010001000101000001111001001000110110100010101112221221122122211212112222111212211222211211112211221211212112212211121111111111111111", "positions_angstrom": [[3.615, 9.728, 11.483], [1.685, 6.503, 11.129], [6.627, 9.704, 5.434], [9.039, 1.08, 10.806], [1.001, 1.966, 13.129], [6.718, 4.893, 7.628], [4.509, 2.993, 8.341], [5.872, 2.93, 9.222], [7.6, 8.615, 7.726], [10.096, 0.204, 11.723], [1.047, 4.448, 12.632], [6.705, 9.493, 10.078], [5.556, 5.339, 5.291], [1.045, 4.351, 5.952], [3.775, 9.909, 9.908], [8.348, 3.036, 8.291], [1.243, 9.675, 5.565], [7.49, 4.514, 10.313], [0.507, 5.92, 12.077], [0.204, 8.68, 6.342], [3.638, 8.123, 11.63], [6.665, 10.086, 11.613], [2.313, 10.355, 12.259], [9.379, 8.673, 9.9], [4.457, 6.346, 7.41], [7.556, 1.032, 11.511], [3.28, 6.646, 10.791], [7.862, 9.688, 6.511], [9.864, 2.401, 6.254], [9.676, 5.772, 11.138], [4.021, 10.445, 8.451], [7.293, 3.114, 5.843], [2.915, 6.08, 5.318], [0.769, 2.22, 9.67], [3.371, 5.82, 8.473], [4.822, 3.277, 6.762], [7.117, 3.914, 8.872], [8.951, 0.423, 9.309], [1.555, 5.878, 6.207], [1.913, 3.092, 12.316], [3.652, 4.265, 8.891], [3.831, 10.454, 5.33], [1.917, 5.953, 7.788], [3.85, 1.557, 8.54], [6.113, 4.17, 6.289], [0.808, 0.363, 12.853], [4.29, 5.733, 11.6], [7.362, 5.922, 12.489], [5.038, 10.395, 12.069], [1.891, 1.73, 6.183], [5.171, 9.845, 7.469], [1.893, 2.699, 10.719], [8.015, 0.734, 7.0], [0.844, 2.901, 6.688], [8.061, 5.887, 11.051], [9.223, 9.119, 5.833], [2.683, 10.059, 7.615], [0.941, 3.118, 8.301], [10.234, 9.881, 9.146], [7.805, 8.476, 9.383], [2.395, 0.167, 6.128], [3.392, 3.049, 12.874], [7.257, 9.02, 12.594], [8.362, 2.306, 6.82], [0.889, 0.573, 9.378], [4.749, 7.971, 5.412], [0.517, 7.113, 5.95], [4.431, 6.442, 5.796], [7.522, 6.994, 9.96], [0.293, 8.938, 7.949], [9.845, 2.464, 10.503], [5.069, 9.499, 5.87], [0.193, 9.068, 18.015], [6.267, 2.012, 19.565], [9.295, 0.025, 18.428], [3.893, 9.031, 21.89], [5.01, 7.283, 22.178], [6.375, 0.28, 23.651], [5.48, 5.766, 17.903], [3.891, 5.536, 21.89], [5.008, 0.282, 22.176], [6.715, 0.732, 14.665], [8.26, 10.44, 16.71], [7.674, 9.025, 23.279], [3.893, 2.034, 21.888], [6.632, 8.115, 15.254], [9.143, 5.529, 21.89], [6.419, 2.026, 21.692], [8.818, 0.276, 23.701], [0.239, 5.447, 17.953], [9.597, 7.268, 18.088], [2.425, 9.03, 23.283], [1.567, 5.507, 19.537], [3.569, 3.784, 23.702], [2.903, 8.925, 18.036], [5.262, 3.801, 20.042], [8.818, 3.774, 23.7], [5.007, 3.785, 22.176], [8.822, 7.278, 23.707], [7.67, 2.025, 23.277], [3.813, 0.318, 17.986], [8.214, 5.804, 18.556], [2.502, 0.324, 19.708], [2.422, 2.032, 23.278], [6.375, 9.858, 16.047], [1.126, 3.782, 23.652], [9.144, 9.025, 21.89], [1.515, 9.021, 19.608], [7.548, 3.466, 18.987], [10.262, 7.277, 22.182], [10.258, 3.777, 22.177], [1.173, 9.021, 21.699], [7.673, 5.526, 23.279], [0.021, 0.196, 20.084], [6.547, 9.197, 19.635], [3.574, 7.284, 23.709], [1.375, 2.025, 19.42], [0.142, 7.246, 19.97], [5.302, 1.767, 17.876], [5.148, 0.234, 20.025], [6.421, 9.024, 21.695], [6.381, 7.278, 23.652], [4.043, 7.311, 18.429], [2.469, 3.724, 19.484], [6.376, 3.78, 23.65], [2.422, 5.533, 23.282], [2.743, 7.258, 19.979], [1.169, 2.026, 21.694], [9.349, 7.032, 16.152], [9.355, 3.894, 18.213], [6.42, 5.528, 21.694], [0.177, 6.727, 13.412], [1.17, 5.526, 21.696], [10.465, 3.797, 20.004], [7.663, 0.506, 19.53], [3.568, 0.284, 23.701], [9.142, 2.025, 21.886], [5.519, 9.016, 17.95], [1.131, 7.277, 23.657], [1.127, 0.282, 23.652], [8.259, 8.599, 18.857], [6.514, 5.354, 19.538], [5.546, 7.282, 20.007], [10.258, 0.276, 22.177], [0.436, 5.396, 15.415], [8.951, 1.596, 15.139], [9.136, 3.867, 16.216], [2.78, 5.916, 17.804], [4.381, 10.41, 16.058], [4.482, 1.476, 14.331], [9.07, 8.4, 14.107], [5.512, 7.322, 13.222], [5.594, 4.036, 12.38], [7.108, 5.699, 15.975], [0.19, 10.249, 14.173], [2.488, 1.776, 17.621], [5.591, 3.822, 15.008], [3.971, 3.828, 17.42], [5.108, 5.183, 14.605], [10.138, 1.926, 18.096]]}, "structure_after_r2SCAN": {"cell_angstrom": [10.5, 10.5, 29.0], "elements": "Si O O Si O O Si O O O O O O O O O O O Si Si O Si O O O O Si Si O O Si O O Si Si O Si O Si Si O O O O Si Si O O O O O O O Si Si O O O Si Si Si O O Si O O O Si O O O Si O Hf Hf O Hf O O O Hf O O Hf O O O O O O Hf Hf Hf O O O O Hf O Hf Hf O O Hf Hf O O Hf O Hf Hf O Hf O Hf O Hf O O O O O Hf O O Hf O O O Hf O O O O O O O O O O O Hf O Hf Sr Sr O O O Sr Sr Sr Sr Sr O O O Sr O O", "tags": "1101100101110010011011110110010001000101000001111001001000110110100010101112221221122122211212112222111212211222211211112211221211212112212211121111111111111111", "positions_angstrom": [[3.748, 9.632, 11.462], [1.843, 6.361, 11.02], [6.627, 9.704, 5.434], [9.113, 1.045, 10.821], [1.133, 1.841, 13.078], [6.718, 4.893, 7.628], [4.509, 2.993, 8.341], [5.867, 2.944, 9.232], [7.6, 8.615, 7.726], [10.187, 0.147, 11.697], [1.234, 4.316, 12.543], [6.762, 9.44, 10.078], [5.556, 5.339, 5.291], [1.045, 4.351, 5.952], [3.861, 9.862, 9.895], [8.348, 3.036, 8.291], [1.243, 9.675, 5.565], [7.545, 4.474, 10.306], [0.664, 5.772, 11.957], [0.204, 8.68, 6.342], [3.779, 8.027, 11.594], [6.788, 9.995, 11.628], [2.421, 10.236, 12.182], [9.421, 8.665, 9.898], [4.457, 6.346, 7.41], [7.638, 0.969, 11.534], [3.44, 6.567, 10.763], [7.862, 9.688, 6.511], [9.864, 2.401, 6.254], [9.832, 5.641, 11.012], [4.021, 10.445, 8.451], [7.293, 3.114, 5.843], [2.915, 6.08, 5.318], [0.811, 2.191, 9.655], [3.371, 5.82, 8.473], [4.822, 3.277, 6.762], [7.117, 3.914, 8.872], [8.984, 0.425, 9.312], [1.555, 5.878, 6.207], [2.072, 2.934, 12.259], [3.652, 4.265, 8.891], [3.831, 10.454, 5.33], [1.917, 5.953, 7.788], [3.85, 1.557, 8.54], [6.113, 4.17, 6.289], [0.945, 0.238, 12.791], [4.482, 5.642, 11.519], [7.599, 5.828, 12.486], [5.158, 10.282, 12.075], [1.891, 1.73, 6.183], [5.171, 9.845, 7.469], [2.001, 2.595, 10.658], [8.015, 0.734, 7.0], [0.844, 2.901, 6.688], [8.212, 5.817, 11.013], [9.223, 9.119, 5.833], [2.683, 10.059, 7.615], [0.941, 3.118, 8.301], [10.255, 9.88, 9.142], [7.856, 8.435, 9.376], [2.395, 0.167, 6.128], [3.557, 2.841, 12.796], [7.415, 8.889, 12.535], [8.362, 2.306, 6.82], [0.92, 0.556, 9.34], [4.749, 7.971, 5.412], [0.517, 7.113, 5.95], [4.431, 6.442, 5.796], [7.638, 6.933, 9.944], [0.293, 8.938, 7.949], [9.912, 2.437, 10.529], [5.069, 9.499, 5.87], [0.706, 8.617, 17.762], [6.814, 1.55, 19.322], [9.813, -0.41, 18.137], [4.454, 8.569, 21.654], [5.571, 6.82, 21.943], [6.936, -0.182, 23.415], [6.024, 5.338, 17.687], [4.452, 5.074, 21.654], [5.569, -0.181, 21.94], [6.979, 0.495, 14.544], [8.696, 10.054, 16.462], [8.235, 8.563, 23.043], [4.454, 1.571, 21.652], [6.999, 7.809, 15.116], [9.704, 5.066, 21.654], [6.98, 1.563, 21.456], [9.379, -0.187, 23.465], [0.761, 5.025, 17.692], [10.092, 6.831, 17.882], [2.986, 8.568, 23.047], [2.086, 5.065, 19.301], [4.13, 3.321, 23.466], [3.404, 8.467, 17.827], [5.793, 3.327, 19.796], [9.379, 3.312, 23.464], [5.569, 3.322, 21.94], [9.384, 6.815, 23.471], [8.231, 1.563, 23.041], [4.304, -0.144, 17.821], [8.773, 5.357, 18.439], [3.008, -0.124, 19.497], [2.983, 1.57, 23.042], [6.74, 9.562, 15.887], [1.687, 3.32, 23.416], [9.706, 8.563, 21.654], [2.014, 8.569, 19.372], [8.057, 3.015, 18.717], [10.823, 6.815, 21.946], [10.819, 3.315, 21.941], [1.734, 8.558, 21.463], [8.234, 5.064, 23.043], [0.533, -0.263, 19.827], [7.079, 8.758, 19.409], [4.135, 6.822, 23.473], [1.873, 1.584, 19.188], [0.678, 6.798, 19.741], [5.87, 1.242, 17.611], [5.678, -0.204, 19.805], [6.982, 8.561, 21.459], [6.942, 6.815, 23.417], [4.563, 6.869, 18.223], [2.985, 3.283, 19.287], [6.937, 3.318, 23.415], [2.983, 5.07, 23.046], [3.278, 6.802, 19.768], [1.73, 1.563, 21.458], [9.728, 6.655, 15.971], [9.866, 3.48, 17.975], [6.982, 5.065, 21.458], [0.384, 6.588, 13.282], [1.732, 5.064, 21.461], [10.994, 3.355, 19.76], [8.2, 0.058, 19.278], [4.13, -0.179, 23.465], [9.703, 1.562, 21.651], [5.996, 8.624, 17.752], [1.692, 6.814, 23.422], [1.688, -0.18, 23.416], [8.777, 8.175, 18.618], [7.042, 4.895, 19.314], [6.083, 6.834, 19.779], [10.82, -0.186, 21.941], [0.846, 5.104, 15.16], [9.21, 1.357, 14.946], [9.548, 3.55, 16.0], [3.312, 5.47, 17.597], [4.725, 9.969, 15.851], [4.739, 1.252, 14.323], [9.306, 8.197, 14.05], [5.704, 7.16, 13.195], [5.746, 3.866, 12.274], [7.539, 5.353, 15.694], [0.394, 10.069, 14.101], [3.022, 1.357, 17.434], [5.898, 3.552, 14.821], [4.509, 3.392, 17.304], [5.408, 4.932, 14.48], [10.644, 1.504, 17.846]]}, "run_times": ["melt and quench of 2 cells with the learned potential PET-MAD, 64 runs (160 atoms): 2,060 to 5,392 s each on 4 vCPUs (AMD EPYC, Intel Xeon).", "r²SCAN relaxation, 127 runs (160 atoms): 83 to 706 s each on 16 vCPUs (AMD EPYC, Intel Xeon).", "HSE06 single point, 4 runs (160 atoms): 406 to 810 s each on 16 vCPUs (AMD EPYC, Intel Xeon)."]}